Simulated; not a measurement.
{"formula": "MgHf2Co2Ir2Al", "space_group": "P-4m2", "property": "Bader charges", "method": {"name": "r²SCAN, with Bader's analysis of the density", "program": "our DFT code", "known_error": "In our tests on over 100 crystals, our DFT code's and VASP's mean charges of an element differed by 0.01 e in the median, and by about 0.3 e at most, in perchlorates, where our DFT code's match a calculation with all the electrons."}, "notes": ["A Bader charge is not an oxidation state: in a salt it's usually smaller, and in an alloy it also counts how the atoms share the space.", "Our own script averages the atoms' charges, and gives any maximum of the density on a bond between two like atoms of a non-metal or metalloid to those atoms.", "Electrons between the atoms, as in an electride, count as an atom's unless the density has a maximum there.", "The values leave out spin–orbit coupling.", "The remaining notes are on the crystal's structure and ground state.", "r²SCAN puts the magnetic metals Cr, Fe and Co too low in energy beside many of their compounds, so one that has been made can seem unstable, most of all where that element is among its competing phases.", "r²SCAN can give a metal moments that are too large, or that the real one lacks, and can choose the wrong order."], "values": {"mean_charges_e": {"Mg": 1.6, "Hf": 1.64, "Co": -0.69, "Ir": -2.65, "Al": 1.81}, "mean_basin_volumes_Å3": {"Mg": 5.0, "Hf": 12.5, "Co": 15.6, "Ir": 26.6, "Al": 6.5}}, "structure": {"cell": {"a": 4.402, "c": 6.227}, "sites": [["Mg", "1a", 0, 0, 0], ["Hf", "1b", 0.5, 0.5, 0], ["Hf", "1d", 0, 0, 0.5], ["Co", "2g", 0, 0.5, 0.2561], ["Ir", "2g", 0, 0.5, 0.7436], ["Al", "1c", 0.5, 0.5, 0.5]], "relaxed_in": "r²SCAN", "starting_structure": "a calculated one from the Open Quantum Materials Database"}, "ground_state": {"method": "r²SCAN", "program": "our DFT code", "energy_above_hull_meV_per_atom": 15, "magnetic_order": "antiferromagnetic"}, "run_times": {"this_property": ["Our DFT code, r²SCAN single point with Bader charges (16 atoms, 400 k-points, spin-polarised): 82 s on 16 vCPUs (AMD EPYC)."]}}